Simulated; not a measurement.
{"material": "amorphous SiO₂/largely crystalline HfO₂ with an oxide layer of 75% La and 25% B", "family": "dipole layers between amorphous silica and largely crystalline hafnia", "design": {"dopant": "B", "codopant": "La", "share": 75}, "added_cations_1e14_per_cm2": {"B": 1.81, "La": 5.44}, "method": "Learned potentials made this structure. NEP89 quenched the two films, and PET-MAD relaxed them, and then, with every mass set to 25 u, melted the middle of the stack at 5000 K, held it at 3200 K for 4.5 ps, cooled it to 1400 K in 9 ps and then to 100 K, and relaxed it. r²SCAN at 500 eV (PAW, Γ point, dipole correction) then relaxed it for up to 12 steps, towards 0.12 eV/Å. Atoms tagged 0 stayed where the potentials put them, and those tagged 2 moved as one body. The undoped stacks' and crystalline oxides' values were calculated beforehand in the DFT code, with the same PAW files. A threshold shift is the vacuum step of a blank, which is the same stack with a layer of HfO₂, less this stack's.", "check_against_measurements": "This method missed its check: for six elements, differences between mean shifts were 0.32 V off, where 0.25 was allowed and predicting no change gives 0.44. That supports a large change's direction, and not its size. The other quantities are unchecked.", "limits": "There is no silicon channel, gate metal or fixed charge, and the layer was put at the interface by hand. The potentials have no explicit long-range electrostatics. PET-MAD's energies favour large dipoles more than r²SCAN's do, so it probably exaggerates differences between layers. The slab's free faces can set its gap. The melt's height is fixed by an assumed volume for each oxide, which the added thickness mostly repeats.", "note": "This is one small glass. Its step scatters from glass to glass by 0.6 to 1.2 V, depending on the layer, so only the mean of many is a prediction. A state's shares are as the DFT code divides it among the atoms, and another division would give other shares.", "zero_of_the_shifts": "The blank only adds HfO₂ to HfO₂, which should shift nothing, yet its vacuum step lies 0.26 ± 0.05 V from that of the stack with no layer, for an unknown cause. So the zero of these shifts is unsure by about that much, and those from the blank were mostly more negative than the measured ones.", "threshold_shift_of_all_cells_V": {"mean": -0.609, "standard_error": 0.068, "cells": 127, "mean_from_the_stack_with_no_layer": -0.345}, "r2SCAN": {"vacuum_step_hafnia_less_silica_eV": -0.36, "slab_gap_eV": 3.444, "highest_filled_state_shares": {"O": 0.95, "Si": 0.0, "Hf": 0.04, "La": 0.0, "B": 0.0}, "lowest_empty_state_shares": {"O": 0.04, "Si": 0.0, "Hf": 0.0, "La": 0.96, "B": 0.0}, "threshold_shift_V": -1.055, "largest_force_left_eV_per_angstrom": 0.102, "dopants": {"B": {"effective_coordination_number": 2.98, "oxygen_bond_angstrom": 1.373, "share_of_its_oxygens_on_Si": 0.0, "share_of_its_oxygens_on_Hf": 0.67}, "La": {"effective_coordination_number": 5.41, "oxygen_bond_angstrom": 2.444, "share_of_its_oxygens_on_Si": 0.56, "share_of_its_oxygens_on_Hf": 0.44}}, "Si_O_Si_bridges": 43, "oxygens_on_one_Si": 10, "O_O_bonds": 0}, "structure_from_the_learned_potentials": {"cell_angstrom": [10.5, 10.5, 29.0], "elements": "O O O O O Si Si O Si Si Si O Si Si O O O Si O Si Si O O Si Si Si O O O O O Si O O O O O O O O Si O O O Si O O O O O O O O Si O O O Si Si O Si Si Si O Si O Si O O O O O Hf O O O Hf O Hf O O O O O O O Hf O O O Hf Hf O O O O Hf O O O O O O Hf Hf O Hf O Hf O O Hf O O Hf Hf O O Hf O Hf O Hf O Hf O Hf O O Hf O Hf O O Hf O O O O O O O Hf Hf O O O La O O B O O O B O O La O O La La La La", "tags": "10101100000011110010110100110001001100111010000101011100101101001011011021122222121211221221222121211111111222211122211221121112221212122121121111111111111111111111", "positions_angstrom": [[9.504, 7.459, 10.261], [6.463, 9.793, 5.125], [8.621, 5.882, 12.276], [7.145, 3.904, 5.506], [7.493, 6.634, 14.598], [9.265, 0.831, 8.851], [5.062, 9.721, 5.963], [4.737, 3.018, 6.049], [2.286, 0.317, 6.042], [1.471, 7.931, 7.312], [6.609, 5.971, 8.398], [3.157, 4.156, 7.779], [2.065, 5.232, 11.92], [9.665, 6.033, 11.035], [1.163, 8.198, 8.902], [1.714, 3.986, 12.848], [5.326, 6.929, 8.024], [5.747, 4.28, 6.241], [3.021, 6.31, 12.645], [3.699, 2.698, 7.239], [0.125, 8.679, 10.068], [3.312, 9.874, 12.776], [3.79, 0.089, 5.407], [4.779, 3.014, 15.002], [8.681, 3.822, 6.074], [6.807, 9.943, 8.392], [9.724, 10.016, 9.674], [4.715, 8.292, 11.048], [4.597, 8.189, 5.853], [6.177, 4.528, 7.791], [0.676, 4.201, 8.418], [3.863, 1.784, 9.919], [8.748, 3.639, 7.694], [8.982, 10.395, 5.186], [0.628, 6.083, 11.722], [6.609, 6.352, 10.016], [1.889, 9.407, 6.754], [8.011, 6.479, 7.677], [9.7, 2.202, 9.617], [7.614, 0.793, 8.836], [2.165, 4.024, 9.098], [4.516, 2.015, 8.458], [5.027, 1.984, 13.699], [9.978, 0.842, 7.402], [9.97, 1.032, 5.786], [5.452, 10.163, 7.502], [8.366, 7.775, 5.363], [2.421, 2.542, 9.784], [2.732, 6.909, 7.059], [0.772, 9.043, 11.466], [0.962, 0.732, 5.178], [3.702, 0.195, 10.238], [4.847, 2.416, 11.074], [4.248, 9.814, 11.501], [9.45, 2.54, 5.427], [2.49, 1.681, 6.916], [7.041, 7.931, 12.13], [7.912, 9.303, 5.704], [6.226, 7.808, 10.67], [6.75, 9.028, 9.727], [9.066, 6.73, 6.418], [8.079, 7.096, 13.174], [4.341, 6.862, 6.714], [4.889, 5.607, 5.809], [5.747, 1.753, 12.258], [9.337, 5.275, 5.736], [9.731, 3.698, 8.968], [1.651, 7.118, 17.684], [0.046, 7.358, 6.748], [2.475, 5.023, 10.321], [9.302, 4.777, 10.085], [7.828, 9.237, 7.338], [9.561, 9.363, 22.335], [3.998, 4.147, 18.173], [5.259, 4.473, 14.623], [0.174, 0.613, 22.056], [6.892, 7.612, 23.426], [5.741, 2.363, 23.865], [4.301, 2.361, 22.346], [2.933, 9.354, 23.808], [1.69, 9.26, 19.654], [0.489, 5.863, 23.871], [2.35, 6.195, 15.59], [5.741, 5.866, 23.865], [6.5, 3.718, 18.717], [9.353, 9.365, 20.249], [6.893, 4.113, 23.431], [2.932, 5.857, 23.819], [4.163, 9.343, 20.199], [0.174, 4.111, 22.059], [9.558, 2.363, 22.338], [2.739, 7.608, 19.659], [2.896, 0.611, 21.86], [5.421, 4.111, 22.049], [2.932, 2.353, 23.824], [9.048, 0.958, 18.009], [9.56, 5.863, 22.334], [8.142, 9.191, 16.113], [0.489, 2.36, 23.875], [9.166, 4.228, 18.151], [3.962, 2.337, 20.056], [9.813, 5.628, 15.986], [8.978, 2.386, 20.195], [5.062, 2.318, 18.277], [0.158, 5.742, 18.348], [1.447, 0.93, 17.774], [9.272, 7.578, 15.848], [5.422, 7.609, 22.04], [4.304, 5.859, 22.345], [2.899, 7.599, 21.86], [8.18, 2.366, 23.803], [8.376, 7.652, 19.719], [4.053, 5.804, 20.24], [1.541, 5.875, 19.857], [1.641, 7.608, 23.445], [1.639, 4.108, 23.451], [8.149, 4.113, 21.846], [3.489, 8.516, 15.024], [5.356, 5.672, 18.625], [8.149, 0.617, 21.846], [6.89, 0.613, 23.429], [9.465, 5.833, 20.162], [8.191, 0.474, 19.643], [8.18, 9.363, 23.796], [2.568, 4.038, 19.691], [6.962, 6.082, 19.753], [5.281, 9.499, 18.546], [2.896, 4.1, 21.867], [0.49, 9.36, 23.872], [4.306, 9.359, 22.337], [3.984, 0.515, 17.955], [1.641, 0.609, 23.447], [0.74, 7.99, 15.648], [0.177, 7.613, 22.051], [8.081, 4.219, 19.808], [5.741, 9.363, 23.859], [8.181, 5.867, 23.798], [1.292, 4.122, 17.913], [8.151, 7.611, 21.844], [4.406, 7.565, 18.277], [7.078, 9.033, 19.193], [5.419, 0.613, 22.044], [0.049, 2.261, 17.96], [2.423, 0.608, 19.503], [5.801, 9.43, 16.506], [9.301, 7.336, 17.93], [5.696, 2.417, 16.251], [1.366, 3.987, 15.172], [7.333, 1.906, 12.385], [1.356, 2.381, 19.851], [1.66, 7.132, 16.304], [6.284, 5.845, 16.874], [5.669, 0.1, 11.921], [10.106, 2.808, 16.052], [6.924, 9.58, 15.696], [6.292, 0.908, 19.058], [6.684, 10.062, 14.43], [8.038, 10.267, 12.598], [3.266, 2.617, 15.398], [9.216, 8.182, 13.628], [4.835, 6.675, 15.216], [1.751, 8.091, 13.313], [4.061, 0.07, 15.198], [7.921, 4.215, 16.115]]}, "structure_after_r2SCAN": {"cell_angstrom": [10.5, 10.5, 29.0], "elements": "O O O O O Si Si O Si Si Si O Si Si O O O Si O Si Si O O Si Si Si O O O O O Si O O O O O O O O Si O O O Si O O O O O O O O Si O O O Si Si O Si Si Si O Si O Si O O O O O Hf O O O Hf O Hf O O O O O O O Hf O O O Hf Hf O O O O Hf O O O O O O Hf Hf O Hf O Hf O O Hf O O Hf Hf O O Hf O Hf O Hf O Hf O Hf O O Hf O Hf O O Hf O O O O O O O Hf Hf O O O La O O B O O O B O O La O O La La La La", "tags": "10101100000011110010110100110001001100111010000101011100101101001011011021122222121211221221222121211111111222211122211221121112221212122121121111111111111111111111", "positions_angstrom": [[9.502, 7.412, 10.204], [6.463, 9.793, 5.125], [8.546, 5.827, 12.173], [7.145, 3.904, 5.506], [7.293, 6.459, 14.432], [9.247, 0.818, 8.841], [5.062, 9.721, 5.963], [4.737, 3.018, 6.049], [2.286, 0.317, 6.042], [1.471, 7.931, 7.312], [6.609, 5.971, 8.398], [3.157, 4.156, 7.779], [2.065, 5.179, 11.885], [9.646, 6.0, 10.989], [1.166, 8.2, 8.899], [1.698, 3.883, 12.718], [5.326, 6.929, 8.024], [5.747, 4.28, 6.241], [3.006, 6.25, 12.64], [3.699, 2.698, 7.239], [0.079, 8.667, 10.031], [3.237, 9.686, 12.674], [3.79, 0.089, 5.407], [4.44, 2.804, 14.813], [8.681, 3.822, 6.074], [6.807, 9.943, 8.392], [9.671, 9.966, 9.591], [4.616, 8.249, 10.845], [4.597, 8.189, 5.853], [6.177, 4.528, 7.791], [0.676, 4.201, 8.418], [3.798, 1.763, 9.884], [8.748, 3.639, 7.694], [8.982, 10.395, 5.186], [0.596, 6.024, 11.712], [6.592, 6.326, 10.0], [1.889, 9.407, 6.754], [8.011, 6.479, 7.677], [9.713, 2.177, 9.604], [7.598, 0.809, 8.81], [2.162, 4.032, 9.084], [4.516, 2.015, 8.458], [4.72, 1.768, 13.538], [9.978, 0.842, 7.402], [9.97, 1.032, 5.786], [5.452, 10.163, 7.502], [8.366, 7.775, 5.363], [2.376, 2.542, 9.745], [2.732, 6.909, 7.059], [0.665, 9.07, 11.44], [0.962, 0.732, 5.178], [3.571, 0.182, 10.184], [4.797, 2.399, 11.007], [4.152, 9.737, 11.387], [9.45, 2.54, 5.427], [2.49, 1.681, 6.916], [6.884, 7.881, 12.079], [7.912, 9.303, 5.704], [6.151, 7.791, 10.593], [6.753, 9.001, 9.694], [9.066, 6.73, 6.418], [7.911, 7.005, 13.05], [4.341, 6.862, 6.714], [4.889, 5.607, 5.809], [5.609, 1.653, 12.193], [9.337, 5.275, 5.736], [9.741, 3.669, 8.956], [1.226, 6.704, 17.47], [0.046, 7.358, 6.748], [2.486, 5.045, 10.285], [9.289, 4.739, 10.057], [7.828, 9.237, 7.338], [9.031, 8.958, 22.037], [3.502, 3.766, 17.887], [4.983, 4.235, 14.406], [-0.356, 0.209, 21.758], [6.363, 7.208, 23.128], [5.211, 1.958, 23.568], [3.772, 1.956, 22.048], [2.403, 8.95, 23.51], [1.212, 8.876, 19.312], [-0.041, 5.459, 23.574], [1.991, 5.949, 15.342], [5.212, 5.462, 23.568], [5.953, 3.341, 18.579], [8.851, 8.969, 19.96], [6.364, 3.709, 23.134], [2.402, 5.453, 23.522], [3.663, 8.934, 19.894], [-0.355, 3.707, 21.761], [9.028, 1.959, 22.04], [2.252, 7.209, 19.356], [2.366, 0.207, 21.563], [4.892, 3.706, 21.752], [2.403, 1.949, 23.526], [8.58, 0.565, 17.714], [9.03, 5.459, 22.036], [7.82, 8.945, 15.916], [-0.04, 1.956, 23.577], [8.665, 3.833, 17.828], [3.442, 1.927, 19.759], [9.53, 5.367, 15.803], [8.479, 1.987, 19.898], [4.595, 1.952, 18.038], [-0.335, 5.345, 18.069], [0.974, 0.551, 17.407], [8.966, 7.34, 15.713], [4.893, 7.205, 21.742], [3.774, 5.455, 22.047], [2.369, 7.194, 21.562], [7.65, 1.962, 23.506], [7.863, 7.257, 19.459], [3.55, 5.417, 19.942], [1.04, 5.454, 19.589], [1.112, 7.204, 23.147], [1.11, 3.704, 23.153], [7.619, 3.708, 21.549], [3.098, 8.336, 14.952], [4.88, 5.276, 18.364], [7.619, 0.213, 21.548], [6.36, 0.209, 23.131], [8.969, 5.426, 19.868], [7.709, 0.079, 19.35], [7.65, 8.959, 23.498], [2.066, 3.645, 19.391], [6.477, 5.694, 19.479], [4.8, 9.101, 18.27], [2.367, 3.696, 21.569], [-0.04, 8.956, 23.575], [3.776, 8.955, 22.04], [3.535, 0.143, 17.628], [1.112, 0.204, 23.149], [0.419, 7.759, 15.5], [-0.353, 7.209, 21.753], [7.606, 3.821, 19.52], [5.212, 8.958, 23.561], [7.651, 5.462, 23.5], [0.808, 3.735, 17.597], [7.621, 7.206, 21.546], [3.944, 7.163, 17.964], [6.588, 8.636, 18.907], [4.89, 0.208, 21.746], [-0.438, 1.869, 17.606], [1.928, 0.22, 19.152], [5.447, 8.986, 16.266], [8.869, 6.994, 17.714], [5.338, 2.167, 16.052], [0.99, 3.731, 14.983], [7.167, 1.863, 12.467], [0.841, 1.98, 19.501], [1.289, 6.838, 16.105], [5.881, 5.483, 16.641], [5.578, 0.029, 11.779], [9.648, 2.46, 15.68], [6.586, 9.32, 15.552], [5.815, 0.506, 18.766], [6.352, 9.993, 14.37], [7.923, 10.226, 12.778], [2.925, 2.403, 15.192], [9.034, 8.085, 13.524], [4.445, 6.464, 15.005], [1.528, 7.967, 13.248], [3.789, -0.125, 15.027], [7.504, 3.977, 15.746]]}, "run_times": ["melt and quench of 2 cells with the learned potential PET-MAD, 64 runs (164 atoms): 2,073 to 5,187 s each on 4 vCPUs (AMD EPYC, Intel Xeon).", "r²SCAN relaxation, 127 runs (164 atoms): 141 to 1,256 s each on 16 vCPUs (AMD EPYC, Intel Xeon).", "HSE06 single point, 4 runs (164 atoms): 614 to 1,033 s each on 16 vCPUs (Intel Xeon)."]}